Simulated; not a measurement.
{"material": "Al(111) on TaN(11−20) (ε-TaN structure)", "family": "metal films on ceramics with which they would react", "design": {"metal": "Al(111)", "substrate": "epsilon-TaN(11-20)"}, "interface": "Al(111) on TaN(11−20) (ε-TaN structure)", "metal_structure": "fcc", "model": "A clean film on a clean face, at 0 K. It is strained to a common cell with at least six of its atoms to a layer, and never to a smaller one or a multiple of that, even where the two lattices match, so it usually meets the face at many different sites. The work of adhesion is the work to part them, or twice the metal's surface energy if that is less. The contact angle follows from it by the Young–Dupré equation.", "method": "r²SCAN+rVV10 with PAW at 450 eV, in the DFT code. The learned potential PET-MAD searched for the face's reconstruction and the film's placing, and DFT relaxed the lowest that it found, with the ceramic's lower half held and the film's outer layers rigid. There is no dipole correction. The metal's surface energy is for the film's own strain, by r²SCAN+rVV10, with its own PAW datasets and a smooth cutoff centred on 300 eV. The crystal was strained in the plane as the film is, and its planes' spacing was relaxed. A slab of eight such planes, with one cell in the plane and so no room to reconstruct, was relaxed along its normal, and counted from that crystal. Left free, its planes had moved sideways by under 0.5 Å. With no strain that method gives 1.06 J/m², against 1.03 at 450 eV in the DFT code. Each material's crystal, the ceramic's surface energy and an insulator's band edges were calculated once beforehand, and aren't among this design's timed runs. The crystals and edges are from the DFT code, and a surface energy whose method isn't given above is from the DFT code.", "check_against_measurements": {"summary": "This method failed its check. On 45 pairs that would react, changes in the work of adhesion were 1.3 J/m² from those of liquid drops, mostly read at second hand, where 0.45 was allowed and predicting none gives 0.94. Under half of the large changes had the right sign. The drops' works were divided by 0.78, for temperature. A real drop lies on the products of its reaction, while this film lies on the unreacted crystal. The angle was not scored, and the height and any barrier are unchecked.", "properties": {}}, "caution": "Some of these results are doubtful; see the notes after them.", "work_of_adhesion_J_per_m2": 1.92, "work_to_part_J_per_m2": 1.92, "work_to_part_before_sides_relax_J_per_m2": 2.4, "work_to_part_by_PET_MAD_J_per_m2": 1.48, "given_back_as_sides_relax_J_per_m2": {"film": 0.28, "ceramic": 0.21}, "contact_angle_degrees": 40, "metal_surface_energy_J_per_m2": 1.09, "ceramic_surface_energy_mean_of_both_faces_J_per_m2": 2.79, "first_layer_above_highest_ceramic_atom_angstrom": 1.92, "first_layer_to_nearest_ceramic_atom": {"Al–Ta": {"least_angstrom": 2.93, "mean_angstrom": 3.02, "film_atoms": 18, "film_atoms_near_the_least": 18, "near_means_within_angstrom": 0.35}, "Al–N": {"least_angstrom": 1.93, "mean_angstrom": 2.17, "film_atoms": 18, "film_atoms_near_the_least": 15, "near_means_within_angstrom": 0.35}}, "in_the_top_angstrom_of_a_cell_of_the_bare_face": "3 N and 3 Ta", "area_angstrom2": 130.5, "film_principal_strains": [0.062, -0.0093], "angle_as_laid_between_film_shortest_in_plane_bond_and_face_shortest_repeat_degrees": 31.8, "k_mesh": [3, 2, 1], "crystals": ["TaN is indexed in P-62m, with a = 5.189 Å, c = 2.904 Å, as DFT relaxed it. It started from the Crystallography Open Database's entry 2106407, which PET-MAD relaxed first."], "structure_relaxed_by_PET_MAD": {"cell_angstrom": [[-8.988, 0.0, 0.0], [0.0, -14.521, 0.0], [0.0, 0.0, 29.049]], "elements": ["Ta", "Ta", "Ta", "Ta", "Ta", "Ta", "Ta", "Ta", "Ta", "Ta", "Ta", "Ta", "Ta", "Ta", "Ta", "N", "N", "N", "N", "N", "N", "N", "N", "N", "N", "N", "N", "N", "N", "N", "Ta", "Ta", "Ta", "Ta", "Ta", "Ta", "Ta", "Ta", "Ta", "Ta", "Ta", "Ta", "Ta", "Ta", "Ta", "N", "N", "N", "N", "N", "N", "N", "N", "N", "N", "N", "N", "N", "N", "N", "Ta", "Ta", "Ta", "Ta", "Ta", "Ta", "Ta", "Ta", "Ta", "Ta", "Ta", "Ta", "Ta", "Ta", "Ta", "N", "N", "N", "N", "N", "N", "N", "N", "N", "N", "N", "N", "N", "N", "N", "Ta", "Ta", "Ta", "Ta", "Ta", "Ta", "Ta", "Ta", "Ta", "Ta", "Ta", "Ta", "Ta", "Ta", "Ta", "N", "N", "N", "N", "N", "N", "N", "N", "N", "N", "N", "N", "N", "N", "N", "Al", "Al", "Al", "Al", "Al", "Al", "Al", "Al", "Al", "Al", "Al", "Al", "Al", "Al", "Al", "Al", "Al", "Al", "Al", "Al", "Al", "Al", "Al", "Al", "Al", "Al", "Al", "Al", "Al", "Al", "Al", "Al", "Al", "Al", "Al", "Al", "Al", "Al", "Al", "Al", "Al", "Al", "Al", "Al", "Al", "Al", "Al", "Al", "Al", "Al", "Al", "Al", "Al", "Al", "Al", "Al", "Al", "Al", "Al", "Al", "Al", "Al", "Al", "Al", "Al", "Al", "Al", "Al", "Al", "Al", "Al", "Al"], "positions_angstrom": [[-2.825, -10.165, 6.363], [-2.825, -7.261, 6.363], [-2.825, -4.356, 6.363], [-2.825, -1.452, 6.363], [-2.825, -13.069, 6.363], [-0.002, -11.617, 6.491], [-0.002, -8.712, 6.491], [-0.002, -5.808, 6.491], [-0.002, -2.904, 6.491], [-0.002, -14.521, 6.491], [-6.167, -10.166, 6.363], [-6.167, -7.261, 6.363], [-6.167, -4.357, 6.363], [-6.167, -1.453, 6.363], [-6.167, -13.07, 6.363], [-4.496, -11.617, 6.464], [-4.496, -8.713, 6.464], [-4.496, -5.809, 6.464], [-4.496, -2.904, 6.464], [-4.496, -0.0, 6.464], [-7.264, -11.617, 5.5], [-7.264, -8.713, 5.5], [-7.264, -5.809, 5.5], [-7.264, -2.905, 5.5], [-7.264, -0.0, 5.5], [-1.728, -11.617, 5.5], [-1.728, -8.713, 5.5], [-1.728, -5.808, 5.5], [-1.728, -2.904, 5.5], [-1.728, -14.521, 5.5], [-7.449, -10.165, 8.846], [-7.449, -7.261, 8.846], [-7.449, -4.357, 8.846], [-7.449, -1.452, 8.846], [-7.449, -13.07, 8.846], [-4.494, -11.617, 8.682], [-4.494, -8.713, 8.682], [-4.494, -5.809, 8.682], [-4.494, -2.904, 8.682], [-4.494, -0.0, 8.682], [-1.54, -10.165, 8.845], [-1.54, -7.261, 8.845], [-1.54, -4.357, 8.845], [-1.54, -1.453, 8.845], [-1.54, -13.07, 8.845], [-0.0, -11.617, 9.249], [-0.0, -8.713, 9.249], [-0.0, -5.809, 9.249], [-0.0, -2.905, 9.249], [-0.0, -0.0, 9.249], [-2.729, -11.617, 9.819], [-2.729, -8.713, 9.819], [-2.729, -5.808, 9.819], [-2.729, -2.904, 9.819], [-2.729, 0.0, 9.819], [-6.259, -11.617, 9.819], [-6.259, -8.713, 9.819], [-6.259, -5.808, 9.819], [-6.259, -2.904, 9.819], [-6.259, 0.0, 9.819], [-2.994, -10.161, 11.399], [-2.982, -7.26, 11.416], [-2.996, -4.358, 11.399], [-3.003, -1.45, 11.391], [-3.002, -13.068, 11.394], [-0.014, -11.616, 11.332], [0.004, -8.708, 11.34], [0.004, -5.811, 11.342], [-0.018, -2.904, 11.331], [-0.013, 0.002, 11.33], [-6.002, -10.162, 11.398], [-5.995, -7.259, 11.417], [-6.005, -4.356, 11.4], [-6.009, -1.449, 11.391], [-6.006, -13.068, 11.394], [-4.505, -11.62, 12.229], [-4.487, -8.706, 12.248], [-4.487, -5.818, 12.252], [-4.51, -2.901, 12.225], [-4.501, 0.002, 12.224], [-7.272, -11.622, 12.35], [-7.26, -8.7, 12.377], [-7.26, -5.818, 12.38], [-7.276, -2.899, 12.346], [-7.268, 0.005, 12.349], [-1.744, -11.624, 12.359], [-1.715, -8.703, 12.372], [-1.716, -5.817, 12.375], [-1.749, -2.901, 12.357], [-1.739, 0.003, 12.351], [-7.467, -10.176, 13.909], [-7.447, -7.256, 13.975], [-7.467, -4.339, 13.921], [-7.497, -1.44, 13.909], [-7.487, -13.072, 13.917], [-4.495, -10.182, 13.944], [-4.472, -7.256, 14.022], [-4.494, -4.336, 13.956], [-4.522, -1.438, 13.944], [-4.514, -13.072, 13.955], [-1.522, -10.175, 13.913], [-1.5, -7.256, 13.967], [-1.52, -4.342, 13.924], [-1.55, -1.441, 13.913], [-1.542, -13.074, 13.92], [-0.049, -11.642, 14.635], [0.027, -8.768, 14.628], [0.029, -5.754, 14.644], [-0.063, -2.867, 14.63], [0.015, 0.003, 14.632], [-3.069, -11.64, 14.728], [-2.994, -8.773, 14.708], [-2.991, -5.752, 14.723], [-3.092, -2.863, 14.715], [-3.001, 0.003, 14.715], [-6.021, -11.637, 14.728], [-5.938, -8.774, 14.71], [-5.938, -5.753, 14.726], [-6.035, -2.862, 14.717], [-5.953, 0.004, 14.705], [-11.449, -14.621, 16.588], [-9.524, -26.511, 16.531], [-11.662, -19.584, 16.564], [-9.812, -17.171, 16.515], [-8.48, -14.606, 16.536], [-6.597, -26.547, 16.584], [-11.748, -23.928, 16.552], [-10.238, -21.765, 17.099], [-8.699, -19.627, 16.51], [-6.857, -17.158, 16.56], [-14.437, -14.598, 16.592], [-12.594, -26.559, 16.594], [-8.803, -23.876, 16.496], [-7.232, -21.772, 17.083], [-14.662, -19.602, 16.578], [-12.874, -17.174, 16.572], [-14.75, -23.912, 16.563], [-13.194, -21.771, 17.108], [-12.938, -15.338, 18.889], [-11.443, -27.454, 18.916], [-13.02, -20.087, 19.07], [-11.48, -17.734, 18.866], [-9.936, -15.338, 18.886], [-8.464, -27.451, 18.924], [-12.986, -25.048, 18.88], [-11.591, -22.671, 19.119], [-10.021, -20.088, 19.069], [-8.496, -17.74, 18.876], [-6.957, -15.329, 18.869], [-14.453, -27.45, 18.93], [-9.988, -25.05, 18.888], [-8.6, -22.668, 19.106], [-7.037, -20.095, 19.061], [-14.497, -17.738, 18.888], [-7.002, -25.046, 18.878], [-14.594, -22.664, 19.11], [-14.516, -16.106, 21.245], [-13.018, -13.686, 21.245], [-14.516, -20.946, 21.245], [-13.018, -18.526, 21.245], [-11.52, -16.106, 21.245], [-10.023, -13.686, 21.245], [-14.516, -25.787, 21.245], [-13.018, -23.367, 21.245], [-11.52, -20.946, 21.245], [-10.023, -18.526, 21.245], [-8.525, -16.106, 21.245], [-7.027, -13.686, 21.245], [-11.52, -25.787, 21.245], [-10.023, -23.367, 21.245], [-8.525, -20.946, 21.245], [-7.027, -18.526, 21.245], [-8.525, -25.787, 21.245], [-7.027, -23.367, 21.245], [-11.521, -14.493, 23.549], [-10.023, -26.594, 23.549], [-11.521, -19.333, 23.549], [-10.023, -16.913, 23.549], [-8.525, -14.493, 23.549], [-7.027, -26.594, 23.549], [-11.521, -24.174, 23.549], [-10.023, -21.753, 23.549], [-8.525, -19.333, 23.549], [-7.027, -16.913, 23.549], [-14.516, -14.493, 23.549], [-13.018, -26.594, 23.549], [-8.525, -24.174, 23.549], [-7.027, -21.753, 23.549], [-14.516, -19.333, 23.549], [-13.018, -16.913, 23.549], [-14.516, -24.174, 23.549], [-13.018, -21.753, 23.549]]}, "structure_relaxed_by_DFT": {"cell_angstrom": [[-8.988, 0.0, 0.0], [0.0, -14.521, 0.0], [0.0, 0.0, 29.049]], "elements": ["Ta", "Ta", "Ta", "Ta", "Ta", "Ta", "Ta", "Ta", "Ta", "Ta", "Ta", "Ta", "Ta", "Ta", "Ta", "N", "N", "N", "N", "N", "N", "N", "N", "N", "N", "N", "N", "N", "N", "N", "Ta", "Ta", "Ta", "Ta", "Ta", "Ta", "Ta", "Ta", "Ta", "Ta", "Ta", "Ta", "Ta", "Ta", "Ta", "N", "N", "N", "N", "N", "N", "N", "N", "N", "N", "N", "N", "N", "N", "N", "Ta", "Ta", "Ta", "Ta", "Ta", "Ta", "Ta", "Ta", "Ta", "Ta", "Ta", "Ta", "Ta", "Ta", "Ta", "N", "N", "N", "N", "N", "N", "N", "N", "N", "N", "N", "N", "N", "N", "N", "Ta", "Ta", "Ta", "Ta", "Ta", "Ta", "Ta", "Ta", "Ta", "Ta", "Ta", "Ta", "Ta", "Ta", "Ta", "N", "N", "N", "N", "N", "N", "N", "N", "N", "N", "N", "N", "N", "N", "N", "Al", "Al", "Al", "Al", "Al", "Al", "Al", "Al", "Al", "Al", "Al", "Al", "Al", "Al", "Al", "Al", "Al", "Al", "Al", "Al", "Al", "Al", "Al", "Al", "Al", "Al", "Al", "Al", "Al", "Al", "Al", "Al", "Al", "Al", "Al", "Al", "Al", "Al", "Al", "Al", "Al", "Al", "Al", "Al", "Al", "Al", "Al", "Al", "Al", "Al", "Al", "Al", "Al", "Al", "Al", "Al", "Al", "Al", "Al", "Al", "Al", "Al", "Al", "Al", "Al", "Al", "Al", "Al", "Al", "Al", "Al", "Al"], "positions_angstrom": [[-2.825, -10.165, 6.363], [-2.825, -7.261, 6.363], [-2.825, -4.356, 6.363], [-2.825, -1.452, 6.363], [-2.825, -13.069, 6.363], [-0.002, -11.617, 6.491], [-0.002, -8.712, 6.491], [-0.002, -5.808, 6.491], [-0.002, -2.904, 6.491], [-0.002, -14.521, 6.491], [-6.167, -10.166, 6.363], [-6.167, -7.261, 6.363], [-6.167, -4.357, 6.363], [-6.167, -1.453, 6.363], [-6.167, -13.07, 6.363], [-4.496, -11.617, 6.464], [-4.496, -8.713, 6.464], [-4.496, -5.809, 6.464], [-4.496, -2.904, 6.464], [-4.496, -0.0, 6.464], [-7.264, -11.617, 5.5], [-7.264, -8.713, 5.5], [-7.264, -5.809, 5.5], [-7.264, -2.905, 5.5], [-7.264, -0.0, 5.5], [-1.728, -11.617, 5.5], [-1.728, -8.713, 5.5], [-1.728, -5.808, 5.5], [-1.728, -2.904, 5.5], [-1.728, -14.521, 5.5], [-7.449, -10.165, 8.846], [-7.449, -7.261, 8.846], [-7.449, -4.357, 8.846], [-7.449, -1.452, 8.846], [-7.449, -13.07, 8.846], [-4.494, -11.617, 8.682], [-4.494, -8.713, 8.682], [-4.494, -5.809, 8.682], [-4.494, -2.904, 8.682], [-4.494, -0.0, 8.682], [-1.54, -10.165, 8.845], [-1.54, -7.261, 8.845], [-1.54, -4.357, 8.845], [-1.54, -1.453, 8.845], [-1.54, -13.07, 8.845], [-0.0, -11.617, 9.249], [-0.0, -8.713, 9.249], [-0.0, -5.809, 9.249], [-0.0, -2.905, 9.249], [-0.0, -0.0, 9.249], [-2.729, -11.617, 9.819], [-2.729, -8.713, 9.819], [-2.729, -5.808, 9.819], [-2.729, -2.904, 9.819], [-2.729, 0.0, 9.819], [-6.259, -11.617, 9.819], [-6.259, -8.713, 9.819], [-6.259, -5.808, 9.819], [-6.259, -2.904, 9.819], [-6.259, 0.0, 9.819], [-2.998, -10.163, 11.398], [-2.989, -7.262, 11.424], [-2.998, -4.361, 11.398], [-3.007, -1.453, 11.39], [-3.005, -13.07, 11.391], [-0.004, -11.619, 11.319], [0.012, -8.711, 11.331], [0.012, -5.812, 11.332], [-0.005, -2.905, 11.319], [0.001, -0.0, 11.315], [-5.982, -10.163, 11.398], [-5.976, -7.261, 11.422], [-5.982, -4.36, 11.399], [-5.988, -1.454, 11.39], [-5.987, -13.069, 11.392], [-4.498, -11.622, 12.216], [-4.48, -8.712, 12.235], [-4.48, -5.811, 12.236], [-4.501, -2.903, 12.212], [-4.493, 0.001, 12.208], [-7.256, -11.624, 12.343], [-7.241, -8.704, 12.37], [-7.241, -5.82, 12.371], [-7.256, -2.904, 12.339], [-7.248, 0.002, 12.339], [-1.741, -11.624, 12.346], [-1.716, -8.707, 12.366], [-1.718, -5.818, 12.366], [-1.746, -2.9, 12.342], [-1.737, 0.001, 12.336], [-7.451, -10.182, 13.904], [-7.429, -7.262, 13.979], [-7.452, -4.343, 13.909], [-7.476, -1.446, 13.896], [-7.468, -13.08, 13.903], [-4.483, -10.185, 13.94], [-4.466, -7.262, 14.022], [-4.483, -4.34, 13.947], [-4.506, -1.444, 13.936], [-4.502, -13.08, 13.942], [-1.518, -10.184, 13.903], [-1.5, -7.262, 13.971], [-1.515, -4.342, 13.906], [-1.54, -1.446, 13.897], [-1.535, -13.08, 13.905], [-0.045, -11.655, 14.58], [0.042, -8.769, 14.587], [0.04, -5.756, 14.59], [-0.054, -2.871, 14.571], [0.031, -0.007, 14.563], [-3.046, -11.652, 14.677], [-2.963, -8.773, 14.674], [-2.961, -5.751, 14.681], [-3.054, -2.87, 14.673], [-2.972, -0.008, 14.661], [-6.032, -11.65, 14.678], [-5.942, -8.773, 14.675], [-5.943, -5.752, 14.683], [-6.041, -2.869, 14.678], [-5.957, -0.006, 14.66], [-11.499, -14.551, 16.539], [-9.555, -26.473, 16.487], [-11.686, -19.611, 16.521], [-9.776, -17.153, 16.481], [-8.544, -14.571, 16.48], [-6.598, -26.486, 16.537], [-11.712, -23.915, 16.519], [-10.209, -21.78, 17.069], [-8.72, -19.646, 16.472], [-6.822, -17.139, 16.519], [-14.497, -14.558, 16.547], [-12.588, -26.492, 16.551], [-8.749, -23.885, 16.472], [-7.216, -21.779, 17.06], [-14.687, -19.619, 16.532], [-12.816, -17.146, 16.53], [-14.722, -23.902, 16.529], [-13.183, -21.781, 17.069], [-12.98, -15.331, 18.873], [-11.468, -27.43, 18.916], [-13.035, -20.093, 19.018], [-11.491, -17.732, 18.856], [-9.983, -15.322, 18.873], [-8.476, -27.426, 18.902], [-13.036, -25.021, 18.872], [-11.596, -22.663, 19.075], [-10.03, -20.092, 19.017], [-8.512, -17.733, 18.869], [-6.996, -15.323, 18.861], [-14.467, -27.43, 18.912], [-10.034, -25.027, 18.87], [-8.605, -22.665, 19.069], [-7.052, -20.091, 19.012], [-14.501, -17.736, 18.868], [-7.048, -25.017, 18.869], [-14.593, -22.657, 19.07], [-14.527, -16.09, 21.184], [-13.029, -13.67, 21.184], [-14.527, -20.931, 21.184], [-13.029, -18.51, 21.184], [-11.531, -16.09, 21.184], [-10.033, -13.67, 21.184], [-14.527, -25.771, 21.184], [-13.029, -23.351, 21.184], [-11.531, -20.931, 21.184], [-10.033, -18.51, 21.184], [-8.535, -16.09, 21.184], [-7.037, -13.67, 21.184], [-11.531, -25.771, 21.184], [-10.033, -23.351, 21.184], [-8.535, -20.931, 21.184], [-7.037, -18.51, 21.184], [-8.535, -25.771, 21.184], [-7.037, -23.351, 21.184], [-11.531, -14.477, 23.487], [-10.033, -26.578, 23.487], [-11.531, -19.317, 23.487], [-10.033, -16.897, 23.487], [-8.535, -14.477, 23.487], [-7.037, -26.578, 23.487], [-11.531, -24.158, 23.487], [-10.033, -21.737, 23.487], [-8.535, -19.317, 23.487], [-7.037, -16.897, 23.487], [-14.527, -14.477, 23.487], [-13.029, -26.578, 23.487], [-8.535, -24.158, 23.487], [-7.037, -21.737, 23.487], [-14.527, -19.317, 23.487], [-13.029, -16.897, 23.487], [-14.527, -24.158, 23.487], [-13.029, -21.737, 23.487]]}, "notes_on_the_results": {"warnings": ["To fit the cell, the film's area is enlarged by over 5%. The metal's surface energy is that strained film's. The comparison with measurements used unstrained ones, so it doesn't test this one.", "The work to part, the contact angle and any cap on the work of adhesion are the strained film's too. A thick film or a drop would shed the strain, and its values would need a less strained cell.", "By PET-MAD's energies of known phases, these two would react, by 0.35 eV an atom. This is their contact before any new phase has grown."]}, "run_times": ["search of a film's placings with PET-MAD (192 atoms): 129 s on 16 vCPUs (AMD EPYC).", "r²SCAN+rVV10 relaxation of a slab, 5 runs (72 to 192 atoms): 46 to 385 s each on 16 vCPUs (AMD EPYC).", "r²SCAN+rVV10 relaxation of a metal's crystal and slab, 4 runs (1 to 8 atoms): 8 to 27 s each on 16 vCPUs (AMD EPYC, Intel Xeon)."]}